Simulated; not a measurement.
{"material": "amorphous SiO₂/largely crystalline HfO₂ with an oxide layer of 75% Ta and 25% Sn", "family": "dipole layers between amorphous silica and largely crystalline hafnia", "design": {"dopant": "Ta", "codopant": "Sn", "share": 25}, "added_cations_1e14_per_cm2": {"Sn": 1.81, "Ta": 5.44}, "method": "Learned potentials made this structure. NEP89 quenched the two films, and PET-MAD relaxed them, and then, with every mass set to 25 u, melted the middle of the stack at 5000 K, held it at 3200 K for 4.5 ps, cooled it to 1400 K in 9 ps and then to 100 K, and relaxed it. r²SCAN at 500 eV (PAW, Γ point, dipole correction) then relaxed it for up to 12 steps, towards 0.12 eV/Å. Atoms tagged 0 stayed where the potentials put them, and those tagged 2 moved as one body. The undoped stacks' and crystalline oxides' values were calculated beforehand in the DFT code, with the same PAW files. A threshold shift is the vacuum step of a blank, which is the same stack with a layer of HfO₂, less this stack's.", "check_against_measurements": "This method missed its check: for six elements, differences between mean shifts were 0.32 V off, where 0.25 was allowed and predicting no change gives 0.44. That supports a large change's direction, and not its size. The other quantities are unchecked. No measured shift was compared for Sn.", "limits": "There is no silicon channel, gate metal or fixed charge, and the layer was put at the interface by hand. The potentials have no explicit long-range electrostatics. PET-MAD's energies favour large dipoles more than r²SCAN's do, so it probably exaggerates differences between layers. The slab's free faces can set its gap. The melt's height is fixed by an assumed volume for each oxide, which the added thickness mostly repeats.", "note": "This is one small glass. Its step scatters from glass to glass by 0.6 to 1.2 V, depending on the layer, so only the mean of many is a prediction. A state's shares are as the DFT code divides it among the atoms, and another division would give other shares.", "zero_of_the_shifts": "The blank only adds HfO₂ to HfO₂, which should shift nothing, yet its vacuum step lies 0.26 ± 0.05 V from that of the stack with no layer, for an unknown cause. So the zero of these shifts is unsure by about that much, and those from the blank were mostly more negative than the measured ones. This layer's mean shift is negative from the blank and positive from the stack with no layer, so the calculation doesn't show which way it moves a threshold.", "threshold_shift_of_all_cells_V": {"mean": -0.155, "standard_error": 0.073, "cells": 118, "mean_from_the_stack_with_no_layer": 0.145}, "left_out_of_the_mean_because": "the gap was under 0.2 eV", "r2SCAN": {"vacuum_step_hafnia_less_silica_eV": 0.218, "slab_gap_eV": 0.025, "highest_filled_state_shares": {"O": 0.95, "Si": 0.0, "Hf": 0.04, "Ta": 0.01, "Sn": 0.0}, "lowest_empty_state_shares": {"O": 0.57, "Si": 0.02, "Hf": 0.01, "Ta": 0.0, "Sn": 0.4}, "threshold_shift_V": -1.169, "largest_force_left_eV_per_angstrom": 0.682, "dopants": {"Sn": {"effective_coordination_number": 4.29, "oxygen_bond_angstrom": 2.017, "share_of_its_oxygens_on_Si": 0.44, "share_of_its_oxygens_on_Hf": 0.44}, "Ta": {"effective_coordination_number": 5.23, "oxygen_bond_angstrom": 1.962, "share_of_its_oxygens_on_Si": 0.15, "share_of_its_oxygens_on_Hf": 0.73}}, "Si_O_Si_bridges": 42, "oxygens_on_one_Si": 12, "O_O_bonds": 0}, "structure_from_the_learned_potentials": {"cell_angstrom": [10.5, 10.5, 30.0], "elements": "O O O O Si O O Si O O O Si O O Si O O Si O O O O O O O O O O Si O Si O Si O O Si O Si O O O O Si O Si O O Si O O Si Si Si O O Si O O O O O Si Si O Si Si O Si Si Si O O O O O O O O O O Hf Hf Hf Hf Hf O Hf O O Hf Hf O O O O O O O O Hf O O O Hf Hf O Hf O O Hf Hf O Hf O O Hf O O O O O O Hf O O Hf Hf Hf O O Hf Hf Hf O Hf O O O O O O O O O Ta Ta Ta O O O O O O O Ta O Sn Sn O O O O O O O O O O Ta Ta O", "tags": "010000101011000010001100101101100111011101101010101010001111111000110110212121212221211122121222221122121221111222212111122112112111222211111221111111111111111111111111111", "positions_angstrom": [[1.927, 1.31, 7.862], [10.074, 1.117, 14.21], [3.949, 4.829, 6.091], [0.362, 1.265, 5.741], [1.901, 1.433, 6.229], [4.692, 8.739, 5.607], [0.644, 7.817, 16.228], [2.369, 4.428, 6.221], [6.63, 7.804, 19.938], [0.579, 6.617, 7.665], [0.42, 6.731, 13.591], [7.558, 9.056, 14.047], [9.398, 4.539, 7.442], [5.057, 4.369, 8.292], [8.849, 8.543, 6.287], [2.846, 0.21, 5.715], [0.086, 9.819, 12.31], [0.757, 1.27, 8.978], [10.086, 7.746, 5.565], [2.122, 8.178, 6.086], [8.99, 1.203, 11.806], [6.322, 5.301, 10.234], [7.41, 8.107, 5.654], [7.438, 3.297, 8.667], [5.421, 2.747, 10.233], [5.612, 6.641, 6.9], [5.184, 7.919, 9.815], [1.796, 8.132, 11.669], [5.364, 5.053, 6.861], [2.07, 8.719, 14.296], [2.617, 2.456, 12.214], [6.166, 9.104, 7.725], [8.04, 3.655, 7.19], [2.345, 3.68, 11.146], [0.347, 5.108, 9.777], [8.704, 8.504, 9.443], [9.86, 1.13, 8.174], [2.08, 8.552, 15.956], [1.21, 1.638, 12.253], [0.456, 2.571, 9.833], [2.357, 2.89, 5.667], [8.111, 9.95, 9.957], [6.276, 6.906, 10.593], [6.804, 4.389, 6.38], [10.362, 0.884, 12.633], [1.598, 4.3, 7.676], [3.769, 1.437, 11.68], [5.981, 8.136, 6.417], [6.414, 0.837, 11.62], [1.528, 5.65, 5.466], [5.108, 1.273, 10.782], [9.491, 1.085, 6.587], [6.109, 3.928, 9.419], [8.904, 10.156, 6.135], [3.611, 9.394, 7.913], [0.962, 7.053, 6.147], [2.808, 3.054, 13.67], [10.172, 8.318, 10.126], [7.742, 7.36, 10.02], [1.113, 10.454, 9.95], [8.793, 8.262, 14.632], [7.831, 0.109, 11.433], [1.859, 7.489, 13.225], [8.875, 8.168, 7.861], [4.966, 9.235, 8.804], [0.256, 5.11, 8.18], [6.186, 8.23, 14.449], [0.772, 3.85, 10.759], [3.306, 9.262, 6.313], [0.751, 9.2, 10.969], [4.957, 0.116, 9.653], [8.444, 2.309, 6.367], [2.563, 6.649, 24.472], [2.785, 0.112, 20.791], [2.559, 1.4, 24.475], [8.497, 2.396, 16.449], [6.061, 9.089, 24.53], [5.498, 2.921, 20.325], [4.308, 1.439, 22.52], [2.267, 9.845, 16.959], [9.562, 5.278, 23.0], [4.311, 2.692, 24.105], [0.812, 7.941, 24.102], [8.03, 4.295, 17.144], [7.81, 7.942, 24.102], [1.573, 2.174, 16.297], [1.132, 6.682, 20.324], [9.392, 0.137, 20.982], [7.81, 1.442, 22.52], [0.812, 2.691, 24.103], [0.43, 3.58, 20.372], [2.562, 9.09, 24.534], [8.585, 9.427, 18.776], [0.813, 4.163, 22.714], [0.807, 1.44, 22.518], [2.562, 3.84, 24.532], [9.56, 6.646, 24.472], [7.808, 6.691, 22.518], [7.454, 0.001, 14.843], [3.799, 1.9, 20.337], [6.06, 6.648, 24.472], [9.562, 3.837, 24.526], [9.733, 7.464, 19.769], [2.564, 0.028, 23.006], [9.6, 0.799, 19.229], [6.061, 1.399, 24.475], [6.061, 5.278, 23.001], [1.0, 4.984, 18.919], [9.831, 5.286, 20.971], [7.94, 6.334, 20.336], [4.966, 9.086, 15.852], [7.811, 9.414, 22.714], [6.061, 0.028, 23.005], [9.562, 9.086, 24.526], [6.062, 3.84, 24.529], [7.197, 2.043, 20.606], [4.309, 6.689, 22.515], [9.018, 7.199, 17.208], [7.54, 1.147, 18.88], [4.311, 5.878, 18.631], [8.439, 5.682, 13.63], [4.311, 4.162, 22.715], [4.311, 7.94, 24.102], [3.655, 0.792, 18.522], [4.152, 0.309, 15.466], [7.812, 2.692, 24.103], [6.584, 9.65, 19.147], [6.431, 5.99, 13.998], [4.311, 9.412, 22.716], [1.465, 7.788, 18.597], [9.556, 6.565, 15.341], [4.509, 6.914, 20.327], [9.563, 0.028, 23.003], [0.815, 9.414, 22.716], [2.562, 5.277, 23.002], [7.811, 4.164, 22.713], [6.077, 0.273, 20.836], [7.616, 5.638, 15.785], [6.071, 5.6, 20.929], [5.354, 4.542, 13.366], [7.777, 9.374, 12.488], [9.562, 1.396, 24.475], [0.81, 6.689, 22.518], [2.673, 5.549, 20.927], [8.95, 0.821, 15.667], [1.198, 3.871, 17.304], [10.106, 8.414, 18.086], [8.148, 5.014, 18.919], [10.16, 4.676, 16.43], [3.143, 3.279, 18.134], [6.249, 6.95, 12.183], [6.122, 3.883, 17.553], [2.488, 4.829, 16.171], [4.445, 8.765, 19.167], [2.608, 9.473, 19.243], [0.709, 10.062, 19.059], [9.59, 6.047, 12.018], [3.602, 4.701, 14.345], [9.814, 10.281, 16.872], [6.167, 9.529, 17.239], [2.636, 8.066, 20.666], [2.996, 6.355, 13.358], [0.336, 2.539, 18.538], [10.345, 4.138, 12.03], [9.172, 2.624, 20.398], [2.216, 2.865, 20.743], [4.934, 5.59, 15.667], [3.513, 7.814, 16.2], [4.434, 4.569, 17.292], [3.28, 1.502, 16.695], [4.287, 2.894, 15.959]]}, "structure_after_r2SCAN": {"cell_angstrom": [10.5, 10.5, 30.0], "elements": "O O O O Si O O Si O O O Si O O Si O O Si O O O O O O O O O O Si O Si O Si O O Si O Si O O O O Si O Si O O Si O O Si Si Si O O Si O O O O O Si Si O Si Si O Si Si Si O O O O O O O O O O Hf Hf Hf Hf Hf O Hf O O Hf Hf O O O O O O O O Hf O O O Hf Hf O Hf O O Hf Hf O Hf O O Hf O O O O O O Hf O O Hf Hf Hf O O Hf Hf Hf O Hf O O O O O O O O O Ta Ta Ta O O O O O O O Ta O Sn Sn O O O O O O O O O O Ta Ta O", "tags": "010000101011000010001100101101100111011101101010101010001111111000110110212121212221211122121222221122121221111222212111122112112111222211111221111111111111111111111111111", "positions_angstrom": [[1.927, 1.31, 7.862], [10.042, 1.217, 14.145], [3.949, 4.829, 6.091], [0.362, 1.265, 5.741], [1.901, 1.433, 6.229], [4.692, 8.739, 5.607], [1.015, 8.468, 16.1], [2.369, 4.428, 6.221], [7.085, 8.194, 19.878], [0.579, 6.617, 7.665], [0.645, 7.026, 13.453], [7.729, 9.317, 13.947], [9.398, 4.539, 7.442], [5.057, 4.369, 8.292], [8.849, 8.543, 6.287], [2.846, 0.21, 5.715], [0.278, 9.875, 12.325], [0.757, 1.27, 8.978], [10.086, 7.746, 5.565], [2.122, 8.178, 6.086], [9.151, 1.22, 11.657], [6.327, 5.326, 10.24], [7.41, 8.107, 5.654], [7.438, 3.297, 8.667], [5.421, 2.772, 10.228], [5.612, 6.641, 6.9], [5.177, 7.905, 9.759], [1.971, 8.177, 11.475], [5.364, 5.053, 6.861], [2.499, 8.891, 13.984], [2.721, 2.521, 12.145], [6.166, 9.104, 7.725], [8.04, 3.655, 7.19], [2.434, 3.655, 10.966], [0.333, 5.134, 9.789], [8.716, 8.483, 9.45], [9.86, 1.13, 8.174], [2.363, 9.291, 15.59], [1.271, 1.76, 12.239], [0.411, 2.579, 9.83], [2.357, 2.89, 5.667], [8.18, 9.971, 9.856], [6.253, 6.934, 10.586], [6.804, 4.389, 6.38], [10.452, 0.938, 12.617], [1.598, 4.3, 7.676], [3.826, 1.418, 11.665], [5.981, 8.136, 6.417], [6.531, 0.892, 11.53], [1.528, 5.65, 5.466], [5.168, 1.283, 10.764], [9.491, 1.085, 6.587], [6.116, 3.953, 9.424], [8.904, 10.156, 6.135], [3.611, 9.394, 7.913], [0.962, 7.053, 6.147], [2.956, 3.264, 13.505], [10.153, 8.245, 10.277], [7.774, 7.343, 10.071], [1.091, 10.428, 9.887], [9.076, 8.806, 14.616], [7.947, 0.172, 11.323], [2.175, 7.608, 13.052], [8.875, 8.168, 7.861], [4.966, 9.235, 8.804], [0.256, 5.11, 8.18], [6.415, 8.474, 14.437], [0.849, 3.846, 10.72], [3.306, 9.262, 6.313], [0.824, 9.22, 10.954], [4.989, 0.117, 9.648], [8.444, 2.309, 6.367], [2.967, 6.999, 24.401], [3.195, 0.385, 20.764], [2.963, 1.75, 24.404], [8.644, 2.773, 16.212], [6.464, 9.439, 24.46], [5.934, 3.305, 20.202], [4.712, 1.789, 22.45], [2.232, 10.886, 15.901], [9.965, 5.628, 22.929], [4.715, 3.042, 24.034], [1.216, 8.291, 24.031], [8.254, 4.668, 16.974], [8.214, 8.292, 24.031], [1.758, 2.857, 16.095], [1.514, 7.048, 20.283], [9.983, 0.568, 20.886], [8.214, 1.792, 22.449], [1.215, 3.041, 24.032], [1.013, 4.029, 20.334], [2.965, 9.439, 24.463], [9.095, 9.875, 18.921], [1.216, 4.513, 22.643], [1.211, 1.79, 22.448], [2.965, 4.19, 24.461], [9.964, 6.996, 24.402], [8.212, 7.041, 22.447], [7.385, 0.282, 14.629], [4.316, 2.166, 20.261], [6.463, 6.998, 24.401], [9.965, 4.187, 24.455], [10.148, 7.824, 19.639], [2.967, 0.378, 22.934], [10.116, 1.321, 19.132], [6.464, 1.749, 24.404], [6.465, 5.628, 22.93], [1.315, 5.461, 18.801], [10.213, 5.684, 20.885], [8.412, 6.654, 20.24], [5.518, 9.751, 15.87], [8.214, 9.764, 22.644], [6.465, 0.378, 22.934], [9.965, 9.436, 24.455], [6.465, 4.19, 24.458], [7.687, 2.534, 20.571], [4.713, 7.039, 22.444], [9.36, 7.769, 17.141], [8.072, 1.639, 18.856], [4.662, 6.332, 18.593], [8.567, 6.29, 13.377], [4.714, 4.512, 22.644], [4.714, 8.29, 24.031], [3.822, 1.089, 18.333], [4.749, 0.956, 15.548], [8.215, 3.042, 24.032], [7.114, 10.094, 19.156], [6.536, 6.301, 13.969], [4.715, 9.762, 22.645], [1.9, 8.247, 18.567], [9.843, 7.125, 15.381], [5.128, 7.365, 20.236], [9.966, 0.377, 22.932], [1.219, 9.764, 22.645], [2.965, 5.627, 22.931], [8.214, 4.514, 22.642], [6.481, 0.737, 20.73], [7.942, 6.099, 15.632], [6.523, 5.966, 20.829], [5.644, 4.708, 13.386], [7.942, 9.43, 12.359], [9.965, 1.745, 24.404], [1.214, 7.038, 22.447], [2.75, 5.651, 20.88], [8.896, 1.072, 15.62], [1.42, 4.4, 17.15], [10.553, 8.916, 18.061], [8.471, 5.378, 18.75], [10.364, 5.195, 16.304], [3.45, 3.657, 17.955], [6.126, 7.133, 12.143], [6.345, 4.315, 17.324], [2.732, 5.416, 16.152], [4.962, 9.257, 19.096], [3.09, 9.766, 19.28], [1.259, 10.544, 18.702], [9.938, 6.18, 12.03], [3.87, 4.809, 14.314], [9.914, 10.759, 16.873], [6.844, 10.131, 17.207], [3.192, 8.286, 20.592], [3.166, 6.368, 13.171], [0.745, 3.015, 18.484], [10.534, 4.276, 12.063], [9.697, 3.066, 20.416], [2.718, 3.072, 20.6], [5.114, 6.076, 15.551], [3.8, 8.842, 16.289], [4.645, 5.043, 17.202], [3.388, 1.94, 16.549], [4.385, 3.457, 15.722]]}, "run_times": ["melt and quench of 2 cells with the learned potential PET-MAD, 64 runs (171 atoms): 2,475 to 5,397 s each on 4 vCPUs (AMD EPYC, Intel Xeon).", "r²SCAN relaxation, 128 runs (171 atoms): 139 to 2,448 s each on 16 vCPUs (AMD EPYC, Intel Xeon).", "HSE06 single point, 4 runs (171 atoms): 484 to 1,053 s each on 16 vCPUs (AMD EPYC, Intel Xeon)."]}